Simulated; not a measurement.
{"formula": "Ti2Rh2SbAs", "space_group": "Pm", "property": "point defect", "of": {"defect": "Rh vacancy", "site": ["Rh", "1a", 0.2417, 0, 0.9986]}, "method": {"name": "HSE06 supercell at one k-point, with the atoms held where r²SCAN left them after a search in PBEsol, and corrected for its size", "program": "VASP 6.6.1, with our DFT code for the band gap and the permittivities, and pydefect 0.10.1 for the correction"}, "notes": ["Each charge's spin was chosen at a k-point that splits degenerate levels, and in PBEsol unless another came close there, so a higher one may be the true one."], "caution": "Some of these results are doubtful; see the notes after them.", "structure": {"cell": {"a": 10.365, "b": 4.228, "c": 10.377, "beta": 109.5}, "sites": [["Ti", "1a", 0, 0, 0], ["Ti", "1a", 0.242, 0, 0.7521], ["Ti", "1a", 0.4932, 0, 0.4865], ["Ti", "1a", 0.7484, 0, 0.2462], ["Ti", "1b", 0.1203, 0.5, 0.363], ["Ti", "1b", 0.3678, 0.5, 0.1224], ["Ti", "1b", 0.6268, 0.5, 0.8768], ["Ti", "1b", 0.8684, 0.5, 0.6208], ["Rh", "1a", 0.2417, 0, 0.9986], ["Rh", "1a", 0.4967, 0, 0.7472], ["Rh", "1a", 0.7386, 0, 0.4892], ["Rh", "1a", 0.9984, 0, 0.2416], ["Rh", "1b", 0.1186, 0.5, 0.6287], ["Rh", "1b", 0.3684, 0.5, 0.3623], ["Rh", "1b", 0.6286, 0.5, 0.1279], ["Rh", "1b", 0.8779, 0.5, 0.8781], ["Sb", "1a", 0.4963, 0, 0.9988], ["Sb", "1a", 0.7474, 0, 0.7461], ["Sb", "1a", 0.9955, 0, 0.4949], ["Sb", "1b", 0.3691, 0.5, 0.6189], ["As", "1a", 0.2455, 0, 0.2447], ["As", "1b", 0.1212, 0.5, 0.8745], ["As", "1b", 0.6196, 0.5, 0.3692], ["As", "1b", 0.8733, 0.5, 0.1222]], "relaxed_in": "r²SCAN", "starting_structure": "a calculated one from the Open Quantum Materials Database"}, "values": {"host_band_gap_eV": 1.5, "stable_charges": [1, 0, -1, -2, -3], "transition_levels": [{"charges": "+1/0", "above_valence_band_eV": 0.74, "below_conduction_band_eV": 0.75}, {"charges": "0/-1", "above_valence_band_eV": 0.75, "below_conduction_band_eV": 0.74}, {"charges": "-1/-2", "above_valence_band_eV": 1.07, "below_conduction_band_eV": 0.42}, {"charges": "-2/-3", "above_valence_band_eV": 1.22, "below_conduction_band_eV": 0.28}]}, "ground_state": {"method": "r²SCAN", "program": "our DFT code", "energy_above_hull_meV_per_atom": 18, "magnetic_order": "none"}, "notes_on_the_results": {"notes": ["Charges from +3 to −3 were calculated, in a supercell of 72 atoms whose images lie 10.4 Å apart. There, at one mean-value k-point, away from Γ, VASP relaxed 17 defect structures with PBEsol, and then, with r²SCAN, the best at each charge that the defect held. A relaxation stops, often at its first step in the second functional, once it is predicted to gain under 4 meV more in the first or 8 meV in the second, and that gain is counted. One that runs out of steps may have up to 50 meV left. The size correction (after Kumagai and Oba) uses a static permittivity of 25 to 26 by axis. Of three sites it is on the one that is lowest at a charge of +1, by 0.06 and 0.08 eV in PBEsol. Its other charges were started only there, and on another site its levels may differ. Of the eight sites that Rh has, only three were calculated.", "VASP then ran HSE06 on five of the defect's structures and on the perfect cell, with the atoms held. Those are the states that were stable in r²SCAN or might become so, and the hybrid hasn't tested any other charge. The valence-band top is the perfect cell's highest level, moved by r²SCAN's step from its k-point to the true top, and the gap of 1.5 eV is HSE06's by our DFT code. These values leave out spin–orbit coupling, which narrows the ground state's gap by 0.04 eV.", "As the Fermi level rises through the gap, the defect's charge goes from +1 to 0, then −1, then −2, then −3. (+1/0) lies 0.74 eV above the valence-band top and 0.75 eV below the conduction-band bottom. (0/−1) lies 0.75 eV above the valence-band top and 0.74 eV below the conduction-band bottom. (−1/−2) lies 1.07 eV above the valence-band top and 0.42 eV below the conduction-band bottom. (−2/−3) lies 1.22 eV above the valence-band top and 0.28 eV below the conduction-band bottom.", "Counting from the valence-band top, the study from r²SCAN's energies, in the same gap, has (+1/0) at 1.13 eV; (0/−1) at 1.16 eV. Not all of that study's levels are settled.", "At a charge of +1, its 4 nearest Ti (at first 2.51 to 2.59 Å away) move about 0.15 Å inwards, its 3 nearest As (at first 2.54 to 2.57 Å away) move about 0.05 Å inwards, and its nearest Sb (at first 2.64 Å away) moves about 0.1 Å inwards. At a charge of 0, with one unpaired electron and 53% of the atoms' spin on two Ti, its 4 nearest Ti (at first 2.51 to 2.59 Å away) move about 0.2 Å inwards, its 3 nearest As (at first 2.54 to 2.57 Å away) move about 0.05 Å inwards, and its nearest Sb (at first 2.64 Å away) moves about 0.1 Å inwards. At a charge of −1, with two unpaired electrons and 65% of the atoms' spin on three Ti, its 4 nearest Ti (at first 2.51 to 2.59 Å away) move about 0.25 Å inwards, its 3 nearest As (at first 2.54 to 2.57 Å away) move about 0.05 Å inwards, and its nearest Sb (at first 2.64 Å away) moves about 0.1 Å inwards. At a charge of −2, with one unpaired electron and 71% of the atoms' spin on four Ti, its 4 nearest Ti (at first 2.51 to 2.59 Å away) move about 0.25 Å inwards, its 3 nearest As (at first 2.54 to 2.57 Å away) move about 0.1 Å inwards, and its nearest Sb (at first 2.64 Å away) moves about 0.1 Å inwards. At a charge of −3, its 4 nearest Ti (at first 2.51 to 2.59 Å away) move about 0.3 Å inwards, its 3 nearest As (at first 2.54 to 2.57 Å away) move about 0.1 Å inwards, and its nearest Sb (at first 2.64 Å away) moves about 0.1 Å inwards.", "This method has missed carriers that trap themselves on low-spin Co in its oxides, so it may miss one on Rh here, and a level near a band edge may in truth be deeper. That near the conduction-band bottom, and at so high a charge, (−2/−3) may not lie in the gap at all, given the error of the correction for the cell's size.", "The charges 0 and −2 are stable by 0.07 eV at most, which is within this method's error, so they may not all be stable.", "The remaining notes are on the crystal's structure and ground state.", "Without spin–orbit coupling, a narrow gap in r²SCAN of a compound of Sb, Te, Hg or Tl can be too wide as well as too narrow."], "on_the_method": {"known_error": "This sort of defect wasn't checked systematically, but donors' levels deeper than 0.1 eV were 0.3 eV from measured ones on average, and anion vacancies' 0.5 eV."}}, "run_times": {"this_property": ["Our DFT code, r²SCAN single point (24 atoms, 24 k-points): 48 s on 4 vCPUs (Intel Xeon).", "Our DFT code, HSE06 single point with band energies (24 atoms, 48 k-points, bands at 3 k-points): 10 min on 32 vCPUs (Intel Xeon).", "Our DFT code, r²SCAN single point with band energies (24 atoms, 48 k-points, bands at 4 k-points): 10 s on 16 vCPUs (AMD EPYC).", "Our DFT code, r²SCAN DFPT Γ-point phonons, permittivity and Born charges with their ground state (24 atoms, 60 k-points, further k-points of its own for the field's response): 14 min on 16 vCPUs (Intel Xeon).", "pydefect, finite-size charge corrections, 23 runs: 2 to 5 s each on 4 vCPUs, summing to 62 s.", "Its runs, timed or not, include those on the perfect crystal, and the semilocal search for the defect's structures."]}}